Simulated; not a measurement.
{"formula": "Cd4ZnS5", "space_group": "R3m", "property": "point defect", "of": {"defect": "S vacancy", "site": ["S", "3a", 0, 0, 0.4524]}, "method": {"name": "r²SCAN supercell at one k-point, searched from several starting structures in PBEsol, corrected for its size, and set against HSE06's band edges", "program": "VASP 6.6.1, with our DFT code for the band edges and the permittivity, and pydefect 0.10.1 for the correction", "known_error": "Seven anion vacancies' levels were 0.6 eV from measured ones on average; formation energies were 0.5 eV off for Schottky and Frenkel pairs, nearly all in halides, and a like calculation of neutral oxygen vacancies was 0.8 eV off."}, "notes": ["The remaining notes are on the crystal's structure and ground state.", "The gap in r²SCAN is typically 20 to 30% too narrow, by our tests."], "caution": "Some of these results are doubtful; see the notes after them.", "values": {"host_band_gap_eV": 2.2, "stable_charges": [2, 0], "further_charges_may_be_stable": true, "transition_levels": [{"charges": "+2/0", "above_valence_band_eV": 1.56, "below_conduction_band_eV": 0.64}], "formation_energy_with_fermi_level_at_valence_band_top_eV": {"+2": -1.46, "0": 1.67}, "formation_energy_with_fermi_level_in_mid_gap_eV": 0.74, "growth_for_these_energies": {"favours_the_defect": "most", "chemical_potentials_from_elements_at_0_K_eV": {"S": -1.62}, "in_equilibrium_with": ["the phases into which the crystal would decompose, in its place", "elemental Cd", "solid CdS from the Materials Project"]}, "opposite_growth": {"chemical_potentials_from_elements_at_0_K_eV": {"S": 0.0}, "in_equilibrium_with": ["the phases into which the crystal would decompose, in its place", "elemental S"], "adds_to_formation_energy_eV": 1.62}}, "structure": {"cell": {"a": 4.078, "c": 50.371}, "sites": [["Cd", "3a", 0, 0, 0], ["Cd", "3a", 0, 0, 0.1963], ["Cd", "3a", 0, 0, 0.4019], ["Cd", "3a", 0, 0, 0.5981], ["Zn", "3a", 0, 0, 0.7988], ["S", "3a", 0, 0, 0.0503], ["S", "3a", 0, 0, 0.2465], ["S", "3a", 0, 0, 0.4524], ["S", "3a", 0, 0, 0.6484], ["S", "3a", 0, 0, 0.8449]], "relaxed_in": "r²SCAN", "starting_structure": "a calculated one from the Alexandria database"}, "ground_state": {"method": "r²SCAN", "program": "our DFT code", "energy_above_hull_meV_per_atom": 24, "magnetic_order": "none"}, "notes_on_the_results": {"notes": ["Charges from +2 to 0 were calculated, in a supercell of 70 atoms whose images lie 10.8 Å apart. There, at one mean-value k-point, away from Γ, VASP relaxed nine defect structures with PBEsol, and then, with r²SCAN, the best at each charge that the defect held. A relaxation stops, often at its first step in the second functional, once it is predicted to gain under 4 meV more in the first or 8 meV in the second, and that gain is counted. One that runs out of steps may have up to 50 meV left. The size correction (after Kumagai and Oba) uses a static permittivity of 8.9 to 9.4 by axis. Of three sites it is on the one that is lowest at a charge of +2, by 0.32 and 0.36 eV in PBEsol. Its other charges were started only there, and on another site its levels may differ. Of the five sites that S has, only three were calculated.", "Aligned by the mean electrostatic potential, HSE06's valence-band top lies 0.39 eV below r²SCAN's, and its conduction-band bottom 0.20 eV above r²SCAN's, whose gap is 1.61 eV with the supercell's settings. Unless it is said below, a deep level stays put while those edges move, so its depth changes by that edge's shift.", "The level (+2/0) takes more than one electron at once (negative U), and there the charge +1 lies 0.22 eV higher with its electron self-trapped (and its self-interaction taken out).", "At a charge of +2, its 3 nearest Zn (at first 2.44 Å away) move about 0.8 Å outwards, and its nearest Cd (at first 2.54 Å away) moves about 0.7 Å outwards. At a charge of 0, its 3 nearest Zn (at first 2.44 Å away) move by up to 0.7 Å outwards and 0.3 Å inwards, and its nearest Cd (at first 2.54 Å away) moves about 0.75 Å inwards.", "These energies put the crystal 24 meV per atom above its competing phases of other formulas, which is within the functional's error, so it is taken as level with them, which narrows the chemical potentials' range or fixes them.", "The following capture's numbers are only for information, and aren't settled, since one of its two states is never stable. At a charge of +1 the defect can capture a hole from the valence-band top, which frees 1.78 eV. The atoms then move, by 13.6 amu^½ Å in mass-weighted distance, and give 1.16 eV to phonons, so the emission peaks at 0.62 eV. Of that relaxation, 0.11 eV is the correction for the cell's size, mostly for the ions' polarisation beyond it. The motion and its forces are only those within the cell. By the forces that set off that motion, the phonons' mean energy is 14 meV, and so the Huang–Rhys factor is 82. That makes the band 0.30 eV wide at half its height in the cold, and 0.58 eV at 300 K. The two states' parabolas cross 0.08 eV up, which is the classical barrier to capture without light. Any error in HSE06's gap passes into these energies. This capture is at the level (+2/+1), 1.78 eV above the valence-band top and 0.42 eV below the conduction-band bottom. That isn't among the levels above, since the state at a charge of +1 misses being stable by 0.22 eV where it comes nearest. In that state the electron traps itself. 40% of its orbital is on one Cd, with 26% in all on three S nearby. The Cd's 3 bonds to S, of 2.44 Å, lengthen by 0.17 Å. The Cd moves 1.11 Å relative to those neighbours.", "No run was made at a negative charge, since the search stops where PBEsol shows no level of the defect's own for more electrons, so such a state isn't ruled out.", "A separate search, for the crystal's doping limits or its neutral vacancies, which our DFT code relaxed from a learned potential's guesses, found this defect lower, with a formation energy at the valence-band top of 1.16 eV at a charge of 0 and 3.52 eV at −1, though perhaps on another site. So a stable charge or a level may be missing or wrong here.", "With the Fermi level at the valence-band top, the formation energy is 0.32 eV at a charge of +1. By these runs that charge is never stable.", "With the Fermi level less than 0.73 eV above the valence-band top its energy is below zero, so it would form until it had pushed the Fermi level back."]}, "run_times": {"this_property": ["Our DFT code, r²SCAN single point (10 atoms, 49 k-points): 5 s on 4 vCPUs (AMD EPYC 9R45).", "Our DFT code, HSE06 single point (10 atoms, 49 k-points): 45 s on 16 vCPUs (AMD EPYC).", "Our DFT code, r²SCAN single point with band energies (10 atoms, 100 k-points, bands at 4 k-points): 14 s on 4 vCPUs (Intel Xeon 6975P-C).", "Our DFT code, r²SCAN DFPT Γ-point phonons, permittivity and Born charges with their ground state (10 atoms, 100 k-points, further k-points of its own for the field's response): 55 s on 16 vCPUs (AMD EPYC).", "pydefect, finite-size charge corrections, 11 runs: 2 to 6 s each on 4 vCPUs (AMD EPYC), summing to 34 s.", "Its runs, timed or not, include those on the perfect crystal, and any on an element, but not those behind its hull of competing phases."]}}